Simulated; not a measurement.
{"formula": "Ba2MnO4", "space_group": "Pnma", "property": "orbital make-up of the electronic states", "method": {"name": "r²SCAN+U (U = 1.7 eV on Mn), with Löwdin's projections of the states", "program": "our DFT code", "known_error": "In our tests on eleven compounds of Cr to Ni, VASP's U, which acts on other orbitals than our DFT code's, gave the d states 1 to 9 points more of the valence edge, in one made the lowest empty state another band's, and moved the d states' centre up by up to 0.4 eV and the anion's p down by up to 0.6 in the five where those were compared, while another choice of orbitals often changes a share by 10 to 60% of itself."}, "notes": ["Our DFT code projects the states on free atoms' orbitals, made orthogonal by Löwdin's method, and our own script averages over energy, so counts and shares are approximate.", "A shell's centre is the mean energy of the middle 80% of its filled states, over all its element's atoms, and its marks are the means around their 10% and 90% points. Its count includes its share of the bonds, so a formally empty shell has one too.", "What a shell has below the lowest energy that is counted, as in the 2s bands of N, O and F, is left out, so its count can be short.", "Energies are from the valence-band top, and states are counted down to −12 eV, or −17 for Ba 5p. A shell may have gaps between its marks, so its centre is a mean and needn't be a level. Weight in a distant band can pull a mark far out, and the centre too.", "The U lowers the filled states of the shell that it acts on and raises the empty ones, so these figures depend on its size.", "The shares of the highest filled and the lowest empty state are means over any states that are degenerate with them. Those within 0.3 eV can differ, since a flatter band nearby can outweigh that state.", "The rest of the states lies in shells that aren't named, such as most elements' outer s, or in no orbital, as between the atoms. Most metals' empty p shells aren't projected on, so their neighbours' counts and shares take in part of that weight.", "The empty d shell of Ba is projected on for the shares, and not for the counts.", "The d shell of Ba is wide enough to take in part of the neighbours' states, so its weight in the filled states can be too high.", "These states are calculated without spin–orbit coupling, which would split Ba 5p.", "The remaining notes are on the crystal's structure and ground state.", "In our tests on oxides, the gap in r²SCAN with a U missed measured ones by 0.5 eV on average, and was about as often too wide as too narrow.", "r²SCAN+U can choose the wrong magnetic order, or give one to a crystal that really has none."], "caution": "The crystal's structure or ground state is in some doubt; see the notes after the results.", "values": {"filled_shells": {"Ba 5p": {"electrons_per_atom": 5.9, "centre_eV": -12.01, "lower_mark_eV": -12.4, "upper_mark_eV": -11.1}, "Mn 3d": {"electrons_per_atom": 4.9, "centre_eV": -4.18, "lower_mark_eV": -5.7, "upper_mark_eV": -0.7}, "O 2p": {"electrons_per_atom": 5.1, "centre_eV": -3.13, "lower_mark_eV": -4.8, "upper_mark_eV": -1.5}}, "shares_within_0.3_eV_of_the_valence_band_top_percent": {"O 2p": 57, "Mn 3d": 36, "Ba 5d": 4, "the rest": 4}, "shares_within_0.3_eV_of_the_conduction_band_bottom_percent": {"Mn 3d": 51, "O 2p": 38, "Ba 5d": 5, "the rest": 6}, "shares_of_the_highest_filled_state_percent": {"O 2p": 58, "Mn 3d": 35, "Ba 5d": 4, "the rest": 3}, "shares_of_the_lowest_empty_state_percent": {"Mn 3d": 50, "O 2p": 36, "Ba 5d": 8, "the rest": 5}}, "structure": {"cell": {"a": 7.669, "b": 5.786, "c": 10.491}, "sites": [["Ba", "4c", 0.0004, 0.25, 0.1977], ["Ba", "4c", 0.3585, 0.25, 0.9172], ["Mn", "4c", 0.288, 0.25, 0.5754], ["O", "4c", 0.0169, 0.25, 0.8919], ["O", "4c", 0.1755, 0.25, 0.4212], ["O", "8d", 0.2011, 0, 0.6418]], "relaxed_in": "r²SCAN+U (U = 1.7 eV on Mn)", "starting_structure": "a guess, made by putting other elements into another crystal's structure, and relaxing or resizing it with learned potentials"}, "ground_state": {"method": "r²SCAN+U", "program": "our DFT code", "energy_above_hull_meV_per_atom": 89, "magnetic_order": "antiferromagnetic"}, "notes_on_the_results": {"notes": ["The highest energy at which Ba 5p holds most of the states is −11.59 eV, and the next band begins 5.70 eV above that.", "The remaining notes are on the crystal's structure and ground state.", "The crystal's relaxation moved far from the starting structure.", "The crystal's relaxation began in space group P2_1/c with 28 atoms in the primitive cell, and ended within 0.03 Å of the higher symmetry of space group Pnma.", "Another structure of this formula, one from the Materials Project in space group I4/mmm, lies 62 meV per atom below the crystal.", "The electrons with a U may settle in several states, and this is the lowest that a search found in this cell."]}, "run_times": {"this_property": ["Our DFT code, r²SCAN+U single point with density of states, 2 runs (28 atoms, 60 k-points, 480-point k-mesh for the density of states, spin-polarised): 13 min each on 16 vCPUs (AMD EPYC).", "Of these, the runs added for the analysis of the shells (methods run: r²SCAN+U) used 3.4 vCPU-hours.", "Of these, the runs added for the analysis of the band edges (methods run: r²SCAN+U) used 3.4 vCPU-hours.", "A calculation may also rest on runs that weren't added for it."]}}